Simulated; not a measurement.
{"formula": "V9S8", "space_group": "P1", "property": "infrared spectrum", "method": {"name": "r²SCAN+U (U = 1 eV on V), from the harmonic vibrations at Γ and the Born charges, with those charges from Berry phases, and with the electronic permittivity in HSE06", "program": "dft", "known_error": "In our tests of r²SCAN on 200 measured infrared and Raman lines of 41 crystals, half of the frequencies were within 1.6% and nine in ten within 7%, soft ones worst, but no intensity was compared with a measurement; none of those tests was on a magnet or was in r²SCAN+U."}, "notes": ["By symmetry, the optical modes are 48A, seen in both Raman and infrared spectra.", "Only a few kinds of bond are examined in naming a mode's motion, so it may also stretch others.", "The lines are at their harmonic, transverse frequencies. Stability away from Γ wasn't calculated. Intensities are areas, averaged over directions and for a mole of the formula as it's written. A relative one has the largest as 100. Only the main shares of the kinetic energy are given.", "The remaining notes are on the crystal's structure and ground state.", "r²SCAN can choose the wrong magnetic order, or give one to a crystal that really has none."], "caution": "Some of these results are doubtful; see the notes after them.", "values": {"infrared_active_lines": 48, "strongest_line_cm-1": 116, "its_intensity_km_per_mol": 423, "total_intensity_km_per_mol": 5164, "highest_polar_longitudinal_frequency_cm-1": 392, "lines": [{"frequency_cm-1": 116, "symmetry": "A", "relative_intensity": 100, "raman_active": true, "kinetic_energy": "V 72%, S 28%"}, {"frequency_cm-1": 137, "symmetry": "A", "relative_intensity": 33, "raman_active": true, "kinetic_energy": "V 70%, S 30%"}, {"frequency_cm-1": 146, "symmetry": "A", "relative_intensity": 4, "raman_active": true, "kinetic_energy": "V 58%, S 42%"}, {"frequency_cm-1": 146, "symmetry": "A", "relative_intensity": 49, "raman_active": true, "kinetic_energy": "V 63%, S 37%"}, {"frequency_cm-1": 153, "symmetry": "A", "relative_intensity": 33, "raman_active": true, "kinetic_energy": "V 71%, S 29%"}, {"frequency_cm-1": 161, "symmetry": "A", "relative_intensity": 22, "raman_active": true, "kinetic_energy": "V 60%, S 40%"}, {"frequency_cm-1": 164, "symmetry": "A", "relative_intensity": 8, "raman_active": true, "kinetic_energy": "V 64%, S 36%"}, {"frequency_cm-1": 168, "symmetry": "A", "relative_intensity": 1, "raman_active": true, "kinetic_energy": "V 73%, S 27%"}, {"frequency_cm-1": 172, "symmetry": "A", "relative_intensity": 8, "raman_active": true, "kinetic_energy": "V 74%, S 26%"}, {"frequency_cm-1": 175, "symmetry": "A", "relative_intensity": 1, "raman_active": true, "kinetic_energy": "V 67%, S 33%"}, {"frequency_cm-1": 179, "symmetry": "A", "relative_intensity": 2, "raman_active": true, "kinetic_energy": "V 70%, S 30%"}, {"frequency_cm-1": 188, "symmetry": "A", "relative_intensity": 2, "raman_active": true, "kinetic_energy": "V 68%, S 32%"}, {"frequency_cm-1": 189, "symmetry": "A", "relative_intensity": 0, "raman_active": true, "kinetic_energy": "V 70%, S 30%"}, {"frequency_cm-1": 193, "symmetry": "A", "relative_intensity": 10, "raman_active": true, "kinetic_energy": "V 80%, S 20%"}, {"frequency_cm-1": 198, "symmetry": "A", "relative_intensity": 5, "raman_active": true, "kinetic_energy": "V 72%, S 28%"}, {"frequency_cm-1": 209, "symmetry": "A", "relative_intensity": 2, "raman_active": true, "kinetic_energy": "V 73%, S 27%"}, {"frequency_cm-1": 210, "symmetry": "A", "relative_intensity": 25, "raman_active": true, "kinetic_energy": "V 77%, S 23%"}, {"frequency_cm-1": 212, "symmetry": "A", "relative_intensity": 2, "raman_active": true, "kinetic_energy": "V 69%, S 31%"}, {"frequency_cm-1": 218, "symmetry": "A", "relative_intensity": 9, "raman_active": true, "kinetic_energy": "V 58%, S 42%"}, {"frequency_cm-1": 221, "symmetry": "A", "relative_intensity": 29, "raman_active": true, "kinetic_energy": "V 81%, S 19%"}, {"frequency_cm-1": 232, "symmetry": "A", "relative_intensity": 19, "raman_active": true, "kinetic_energy": "V 77%, S 23%"}, {"frequency_cm-1": 236, "symmetry": "A", "relative_intensity": 5, "raman_active": true, "kinetic_energy": "V 74%, S 26%"}, {"frequency_cm-1": 239, "symmetry": "A", "relative_intensity": 2, "raman_active": true, "kinetic_energy": "S 62%, V 38%"}, {"frequency_cm-1": 244, "symmetry": "A", "relative_intensity": 17, "raman_active": true, "kinetic_energy": "V 71%, S 29%"}, {"frequency_cm-1": 245, "symmetry": "A", "relative_intensity": 83, "raman_active": true, "kinetic_energy": "S 53%, V 47%"}, {"frequency_cm-1": 255, "symmetry": "A", "relative_intensity": 12, "raman_active": true, "kinetic_energy": "S 71%, V 29%"}, {"frequency_cm-1": 261, "symmetry": "A", "relative_intensity": 25, "raman_active": true, "kinetic_energy": "S 66%, V 34%", "motion": "stretches V–S"}, {"frequency_cm-1": 266, "symmetry": "A", "relative_intensity": 5, "raman_active": true, "kinetic_energy": "S 63%, V 37%"}, {"frequency_cm-1": 270, "symmetry": "A", "relative_intensity": 4, "raman_active": true, "kinetic_energy": "S 66%, V 34%", "motion": "stretches V–S"}, {"frequency_cm-1": 274, "symmetry": "A", "relative_intensity": 58, "raman_active": true, "kinetic_energy": "S 65%, V 35%", "motion": "stretches V–S"}, {"frequency_cm-1": 279, "symmetry": "A", "relative_intensity": 13, "raman_active": true, "kinetic_energy": "S 57%, V 43%", "motion": "stretches V–S"}, {"frequency_cm-1": 284, "symmetry": "A", "relative_intensity": 9, "raman_active": true, "kinetic_energy": "S 64%, V 36%", "motion": "stretches V–S"}, {"frequency_cm-1": 293, "symmetry": "A", "relative_intensity": 3, "raman_active": true, "kinetic_energy": "S 71%, V 29%", "motion": "stretches V–S"}, {"frequency_cm-1": 297, "symmetry": "A", "relative_intensity": 67, "raman_active": true, "kinetic_energy": "S 73%, V 27%", "motion": "stretches V–S"}, {"frequency_cm-1": 301, "symmetry": "A", "relative_intensity": 59, "raman_active": true, "kinetic_energy": "S 60%, V 40%", "motion": "stretches V–S"}, {"frequency_cm-1": 303, "symmetry": "A", "relative_intensity": 35, "raman_active": true, "kinetic_energy": "S 51%, V 49%", "motion": "stretches V–S"}, {"frequency_cm-1": 310, "symmetry": "A", "relative_intensity": 68, "raman_active": true, "kinetic_energy": "S 57%, V 43%", "motion": "stretches V–S"}, {"frequency_cm-1": 313, "symmetry": "A", "relative_intensity": 27, "raman_active": true, "kinetic_energy": "S 57%, V 43%", "motion": "stretches V–S"}, {"frequency_cm-1": 319, "symmetry": "A", "relative_intensity": 89, "raman_active": true, "kinetic_energy": "S 62%, V 38%", "motion": "stretches V–S"}, {"frequency_cm-1": 324, "symmetry": "A", "relative_intensity": 5, "raman_active": true, "kinetic_energy": "S 76%, V 24%", "motion": "stretches V–S"}, {"frequency_cm-1": 327, "symmetry": "A", "relative_intensity": 18, "raman_active": true, "kinetic_energy": "S 62%, V 38%", "motion": "stretches V–S"}, {"frequency_cm-1": 334, "symmetry": "A", "relative_intensity": 34, "raman_active": true, "kinetic_energy": "S 55%, V 45%", "motion": "stretches V–S"}, {"frequency_cm-1": 348, "symmetry": "A", "relative_intensity": 21, "raman_active": true, "kinetic_energy": "S 79%, V 21%", "motion": "stretches V–S"}, {"frequency_cm-1": 352, "symmetry": "A", "relative_intensity": 26, "raman_active": true, "kinetic_energy": "S 71%, V 29%", "motion": "stretches V–S"}, {"frequency_cm-1": 361, "symmetry": "A", "relative_intensity": 45, "raman_active": true, "kinetic_energy": "S 66%, V 34%", "motion": "stretches V–S"}, {"frequency_cm-1": 363, "symmetry": "A", "relative_intensity": 40, "raman_active": true, "kinetic_energy": "S 63%, V 37%", "motion": "stretches V–S"}, {"frequency_cm-1": 370, "symmetry": "A", "relative_intensity": 11, "raman_active": true, "kinetic_energy": "S 60%, V 40%", "motion": "stretches V–S"}, {"frequency_cm-1": 385, "symmetry": "A", "relative_intensity": 75, "raman_active": true, "kinetic_energy": "S 75%, V 25%", "motion": "stretches V–S"}]}, "structure": {"cell": {"a": 6.93, "b": 6.479, "c": 6.722, "alpha": 87.77, "beta": 75.42, "gamma": 73.97}, "sites": [["V", "1a", 0, 0, 0], ["V", "1a", 0.0323, 0.6401, 0.2368], ["V", "1a", 0.1411, 0.8185, 0.6022], ["V", "1a", 0.1812, 0.4468, 0.8467], ["V", "1a", 0.368, 0.7227, 0.9215], ["V", "1a", 0.4922, 1.0349, 0.006], ["V", "1a", 0.5357, 0.6429, 0.2444], ["V", "1a", 0.6436, 0.8129, 0.6068], ["V", "1a", 0.8158, 0.7219, 0.9168], ["S", "1a", 0.2119, 0.9256, 0.2532], ["S", "1a", 0.3024, 0.0659, 0.7354], ["S", "1a", 0.3701, 0.4041, 0.1237], ["S", "1a", 0.4626, 0.537, 0.59], ["S", "1a", 0.7017, 0.931, 0.2573], ["S", "1a", 0.7951, 0.0646, 0.7405], ["S", "1a", 0.8755, 0.3964, 0.1113], ["S", "1a", 0.9711, 0.5392, 0.5873]], "relaxed_in": "r²SCAN", "starting_structure": "a guess, made by putting other elements into another crystal's structure, and relaxing or resizing it with learned potentials"}, "ground_state": {"method": "r²SCAN", "program": "dft", "energy_above_hull_meV_per_atom": 137, "magnetic_order": "antiferromagnetic"}, "notes_on_the_results": {"notes": ["In r²SCAN the gap is under 0.3 eV, so the crystal was relaxed again in r²SCAN+U, with a U of 1 eV on V. These results are for that crystal, and the structure that is given is the one from which it began. The new cell is 7.0% larger, and its gap on the k-mesh is 0.43 eV. In our tests HSE06's electronic permittivity was 5% below the measured one in MnO, and 7 to 25% below PBEsol+U's in four oxides.", "The second strongest line, at 319 cm⁻¹, is 89% as strong as the strongest, so a small error could make them change places.", "The Born charges, as means over directions and each element's atoms, are 1.06 for V and −1.20 for S. A line's dipole needn't follow from the mean Born charges, since their principal values run from −2.98 to 7.50 for V and from −3.46 to 1.95 for S.", "The remaining notes are on the crystal's structure and ground state.", "The crystal's relaxation moved far from the starting structure.", "Calculated moments can open a gap as narrow as this crystal's in one that is really a metal, as r²SCAN's do in TaSe₂, though a real gap may also be wider."]}, "run_times": {"this_property": ["r²SCAN+U single point, 10 runs (34 atoms, spin-polarised): from 23 s (24 k-points) to 1.8 min (96 k-points) on 16 vCPUs (AMD EPYC), summing to 7.6 min.", "r²SCAN+U search for the lowest filling of the orbitals (34 atoms, 8 k-points, spin-polarised, light settings): 25 s on 16 vCPUs (AMD EPYC).", "r²SCAN+U relaxation (34 atoms, 45 k-points, spin-polarised, 8 steps): 2.2 min on 16 vCPUs (AMD EPYC).", "r²SCAN+U single point with band energies, 3 runs (34 atoms, 72 k-points, spin-polarised): from 77 s (bands at 15 k-points) to 3.3 min (bands at 101 k-points) on 16 vCPUs (AMD EPYC), summing to 6.6 min.", "r²SCAN+U finite-difference Γ-point phonons with their ground state (34 atoms, 72 k-points, spin-polarised): 2.2 h on 16 vCPUs (AMD EPYC).", "r²SCAN+U single point with Berry-phase polarisation, 103 runs (34 atoms, 96 k-points, spin-polarised): 13 to 27 min each on 16 vCPUs (AMD EPYC), summing to 30 h.", "HSE06 single point (34 atoms, 18 k-points, spin-polarised): 57 min on 16 vCPUs (AMD EPYC).", "HSE06 DFPT permittivity and Born charges with their ground state (34 atoms, 18 k-points, further k-points of its own for the field's response, spin-polarised): 55 min on 32 vCPUs (AMD EPYC).", "Together these used 568 vCPU-hours."]}}